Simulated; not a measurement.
{"formula": "NiFe2Br8", "space_group": "C2/m", "property": "orbital make-up of the electronic states", "method": {"name": "r²SCAN+U+rVV10 (U = 2.4 eV on Ni and 2.5 eV on Fe), with Löwdin's projections of the states", "program": "our DFT code", "known_error": "In our tests on eleven compounds of Cr to Ni, VASP's U, which acts on other orbitals than our DFT code's, gave the d states 1 to 9 points more of the valence edge, in one made the lowest empty state another band's, and moved the d states' centre up by up to 0.4 eV and the anion's p down by up to 0.6 in the five where those were compared, while another choice of orbitals often changes a share by 10 to 60% of itself."}, "notes": ["Our DFT code projects the states on free atoms' orbitals, made orthogonal by Löwdin's method, and our own script averages over energy, so counts and shares are approximate.", "A shell's centre is the mean energy of the middle 80% of its filled states, over all its element's atoms, and its marks are the means around their 10% and 90% points. Its count includes its share of the bonds, so a formally empty shell has one too.", "Energies are from the valence-band top, and states are counted down to −12 eV, or −17 for Br 4p. A shell may have gaps between its marks, so its centre is a mean and needn't be a level. Weight in a distant band can pull a mark far out, and the centre too.", "The U lowers the filled states of the shell that it acts on and raises the empty ones, so these figures depend on its size.", "The shares of the highest filled and the lowest empty state are means over any states that are degenerate with them. Those within 0.3 eV can differ, since a flatter band nearby can outweigh that state.", "The rest of the states lies in shells that aren't named, such as most elements' outer s, or in no orbital, as between the atoms. Most metals' empty p shells aren't projected on, so their neighbours' counts and shares take in part of that weight.", "These states are calculated without spin–orbit coupling, which would split Br 4p.", "The remaining notes are on the crystal's structure and ground state.", "A non-collinear magnetic order, of which none was calculated, may be lower.", "In our tests on five chlorides and bromides, the gap in r²SCAN with a U was up to 1.5 eV too narrow.", "r²SCAN+U+rVV10 can choose the wrong magnetic order, or give one to a crystal that really has none."], "caution": "The crystal's structure or ground state is in some doubt; see the notes after the results.", "values": {"filled_shells": {"Ni 3d": {"electrons_per_atom": 8.3, "centre_eV": -3.44, "lower_mark_eV": -5.1, "upper_mark_eV": -1.7}, "Fe 3d": {"electrons_per_atom": 5.9, "centre_eV": -5.43, "lower_mark_eV": -6.2, "upper_mark_eV": -1.4}, "Br 4p": {"electrons_per_atom": 5.4, "centre_eV": -1.6, "lower_mark_eV": -3.6, "upper_mark_eV": -0.3}}, "shares_within_0.3_eV_of_the_valence_band_top_percent": {"Br 4p": 94, "Fe 3d": 4, "Ni 3d": 2, "the rest": 1}, "shares_within_0.3_eV_of_the_conduction_band_bottom_percent": {"Fe 3d": 76, "Br 4p": 21, "the rest": 3}, "shares_of_the_highest_filled_state_percent": {"Br 4p": 95, "Ni 3d": 3, "Fe 3d": 2}, "shares_of_the_lowest_empty_state_percent": {"Fe 3d": 72, "Br 4p": 24, "the rest": 3}}, "structure": {"cell": {"a": 13.179, "b": 7.82, "c": 6.231, "beta": 92.26}, "sites": [["Ni", "2a", 0, 0, 0], ["Fe", "4i", 0.1713, 0, 0.6179], ["Br", "4i", 0.1662, 0, 0.2374], ["Br", "4i", 0.3397, 0, 0.7255], ["Br", "8j", 0.0797, 0.231, 0.7682]], "relaxed_in": "r²SCAN+U+rVV10 (U = 2.4 eV on Ni and 2.5 eV on Fe)", "starting_structure": "a calculated one from the Open Quantum Materials Database"}, "ground_state": {"method": "r²SCAN+U+rVV10", "program": "our DFT code", "energy_above_hull_meV_per_atom": 59, "magnetic_order": "antiferromagnetic"}, "notes_on_the_results": {"notes": ["The remaining notes are on the crystal's structure and ground state.", "The crystal's relaxation moved far from the starting structure."]}, "run_times": {"this_property": ["Our DFT code, r²SCAN+U+rVV10 single point with density of states (22 atoms, 48 k-points, 315-point k-mesh for the density of states, spin-polarised): 3.3 min on 16 vCPUs (Intel Xeon)."]}}